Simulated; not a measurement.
{"series": "Ti adatoms at steps of Au", "what_changes": "the step", "about": "These values are gathered from the members' own records, and the series may have further members that aren't given here. A pair of members is compared in the methods that have both. The methods disagree on it if two put it in opposite orders, each by more than any stated margin, and it's otherwise too close to tell if one is within that margin. Signs are counted likewise. A percentage is null where the mean size is within the margin. Agreement between methods doesn't show that they're right.", "quantities": [{"quantity": "barrier for hopping along the step's foot, in eV", "methods_and_checks": ["Plane-wave PAW in the DFT code. Sites and paths were searched on a learned potential that was corrected to each member's first method, and were converged in every semilocal one, while any hybrid's values are single points. The steps lie only four to six rows apart, and wider terraces weren't tried. That, the slab's thinness and its k-mesh can each move a small value by a large part of itself. A barrier for hopping is the highest saddle on the lowest route that was found from the adatom's lowest site to a copy of it, less that site's energy. Against 5 measured barriers along steps, r²SCAN+rVV10's median error is 35% (0.27 eV), and against 10 measured Ehrlich–Schwoebel barriers it is 0.15 eV (120% of their mean size), with 0.68 eV the worst. PBEsol's are 39% and 136%, and RPBE's 30% and 98%. Always guessing the median measured value would err by 18% and 0.05 eV (44%), so both miss our marks. It was noticed afterwards that one measured descent probably counts from a trap at the step's brink. Counted so, r²SCAN+rVV10's median error falls to 0.10 eV (85%), which still misses. Real steps have kinks, at which descent can be easier."], "members": [{"member": "a B step (with a triangular microfacet) of Au(111)", "note": "Its own record lists a doubt, and the adatom is only metastable on the surface.", "r²SCAN+rVV10": 0.37, "PBEsol": 0.34}, {"member": "a close-packed step of Au(100)", "note": "Its own record lists a doubt, and the adatom is only metastable on the surface.", "r²SCAN+rVV10": 0.515, "PBEsol": 0.643, "RPBE": 0.283}], "agreement": {"margin": 0.02, "all methods": {"on_each_member's_sign": {"agree": 2, "disagree": 0}, "on_each_pair's_order": {"agree": 1, "disagree": 0}}, "PBEsol against r²SCAN+rVV10": {"on_each_member's_sign": {"agree": 2, "disagree": 0}, "on_each_pair's_order": {"agree": 1, "disagree": 0}, "mean_difference": 0.049, "mean_absolute_difference_as_percent_of_the_mean_size": 17.9, "mean_absolute_difference_in_changes_between_members_as_percent_of_their_mean_size": 109.0}}}, {"quantity": "energy at the step's foot, from the terrace, in eV", "methods_and_checks": ["Plane-wave PAW in the DFT code. Sites and paths were searched on a learned potential that was corrected to each member's first method, and were converged in every semilocal one, while any hybrid's values are single points. The steps lie only four to six rows apart, and wider terraces weren't tried. That, the slab's thinness and its k-mesh can each move a small value by a large part of itself. It is negative where the step's foot binds the adatom more strongly than the terrace does. It wasn't checked against measurements."], "members": [{"member": "a B step (with a triangular microfacet) of Au(111)", "note": "Its own record lists a doubt, and the adatom is only metastable on the surface."}, {"member": "an A step (with a square microfacet) of Au(111)", "note": "Its own record lists a doubt, and the adatom is only metastable on the surface.", "r²SCAN+rVV10": -1.059, "PBEsol": -1.181, "RPBE": -0.977}]}, {"quantity": "adsorption energy at the step's foot, in eV", "methods_and_checks": ["Plane-wave PAW in the DFT code. Sites and paths were searched on a learned potential that was corrected to each member's first method, and were converged in every semilocal one, while any hybrid's values are single points. The steps lie only four to six rows apart, and wider terraces weren't tried. That, the slab's thinness and its k-mesh can each move a small value by a large part of itself. An adsorption energy is from the clean slab and the free atom, and is negative where the atom binds. Against 26 measured adsorption energies of metal atoms, nearly all on metals, r²SCAN+rVV10's median error is 26% (0.53 eV; always guessing the measured median gives 15%), and it binds too strongly in 21. That misses our mark of 10%."], "members": [{"member": "a B step (with a triangular microfacet) of Au(111)", "note": "Its own record lists a doubt, and the adatom is only metastable on the surface.", "r²SCAN+rVV10": -4.77, "PBEsol": -5.509}, {"member": "a close-packed step of Au(100)", "note": "Its own record lists a doubt, and the adatom is only metastable on the surface.", "r²SCAN+rVV10": -4.703, "PBEsol": -5.451, "RPBE": -4.267}, {"member": "an A step (with a square microfacet) of Au(111)", "note": "Its own record lists a doubt, and the adatom is only metastable on the surface.", "r²SCAN+rVV10": -4.76, "PBEsol": -5.465, "RPBE": -4.358}], "agreement": {"margin": 0.02, "all methods": {"on_each_member's_sign": {"agree": 3, "disagree": 0}, "on_each_pair's_order": {"agree": 1, "disagree": 0, "too_close_to_tell": 2}}, "PBEsol against r²SCAN+rVV10": {"on_each_member's_sign": {"agree": 3, "disagree": 0}, "on_each_pair's_order": {"agree": 1, "disagree": 0, "too_close_to_tell": 2}, "mean_difference": -0.731, "mean_absolute_difference_as_percent_of_the_mean_size": 15.4, "mean_absolute_difference_in_changes_between_members_as_percent_of_their_mean_size": 64.2}, "RPBE against r²SCAN+rVV10": {"on_each_member's_sign": {"agree": 2, "disagree": 0}, "on_each_pair's_order": {"agree": 1, "disagree": 0}, "mean_difference": 0.419, "mean_absolute_difference_as_percent_of_the_mean_size": 8.9, "mean_absolute_difference_in_changes_between_members_as_percent_of_their_mean_size": 59.6}}}]}